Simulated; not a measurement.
{"formula": "Cs3BaCa2H9", "space_group": "P-3m1", "property": "electric field gradients and quadrupole couplings", "method": {"name": "r²SCAN", "program": "dft", "known_error": "In our tests on 74 crystals, 83 quadrupole couplings of various elements lay typically 10% from the measured ones, and within 25% four times in five, though small ones can be far off."}, "notes": ["The gradients are for atoms at rest. Vzz is the tensor's principal value of largest size. A coupling is the size of eQVzz/h, for the isotope's tabulated quadrupole moment Q (Stone, IAEA, INDC(NDS)-0833, 2021). A site's number counts its element's sites in the structure's order.", "Our tests had no ²H.", "The remaining notes are on the crystal's structure and ground state.", "The gap in r²SCAN is typically 20 to 30% too narrow, by our tests."], "values": {"sites": {"Cs1": {"Vzz_1e21_V_per_m2": 3.38, "asymmetry": 0.0, "isotope": "133Cs", "quadrupole_coupling_size_MHz": 0.281, "highest_NQR_line_MHz": 0.06}, "Cs2": {"Vzz_1e21_V_per_m2": -1.15, "asymmetry": 0.0, "isotope": "133Cs", "quadrupole_coupling_size_MHz": 0.095, "highest_NQR_line_MHz": 0.02}, "Ba": {"Vzz_1e21_V_per_m2": -2.31, "asymmetry": 0.0, "Vzz_axis": "along c", "isotope": "137Ba", "quadrupole_coupling_size_MHz": 13.2, "highest_NQR_line_MHz": 6.59}, "Ca": {"Vzz_1e21_V_per_m2": 0.172, "asymmetry": 0.0, "isotope": "43Ca", "quadrupole_coupling_size_MHz": 0.17, "highest_NQR_line_MHz": 0.036}, "H1": {"Vzz_1e21_V_per_m2": 0.34, "asymmetry": 0.02, "isotope": "2H", "quadrupole_coupling_size_MHz": 0.024, "highest_NQR_line_MHz": 0.018}, "H2": {"Vzz_1e21_V_per_m2": 0.36, "asymmetry": 0.02, "isotope": "2H", "quadrupole_coupling_size_MHz": 0.025, "highest_NQR_line_MHz": 0.019}}}, "structure": {"cell": {"a": 6.739, "c": 8.31}, "sites": [["Cs", "1a", 0, 0, 0], ["Cs", "2d", "1/3", "2/3", 0.3266], ["Ba", "1b", 0, 0, 0.5], ["Ca", "2d", "1/3", "2/3", 0.8454], ["H", "3e", 0.5, 0, 0], ["H", "6i", 0.1776, 0.8224, 0.6848]], "relaxed_in": "r²SCAN", "starting_structure": "a calculated one from the Alexandria database"}, "ground_state": {"method": "r²SCAN", "program": "dft", "energy_above_hull_meV_per_atom": 33, "magnetic_order": "none"}, "run_times": {"this_property": ["r²SCAN single point with electric field gradients (15 atoms, 144 k-points): 6 s on 4 vCPUs (AMD EPYC)."]}}